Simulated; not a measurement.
{"formula": "Na2Ga2GeO6", "space_group": "C2/m", "property": "effective masses", "method": {"name": "r²SCAN without spin–orbit coupling or phonons, as the bare bands' conductivity masses, averaged over each edge's carriers at 300 K", "program": "The DFT code and BoltzTraP2 26.3.1", "known_error": "We have no test on bands as narrow as its holes', whose masses depend strongly on the functional, and whose real carriers often hop as small polarons, while in our tests the electrons' masses of 12 semiconductors were 8% off HSE06's."}, "notes": ["A carrier's mass is the harmonic mean over directions.", "The distance to the next band is the least at one k-point, among the states within 0.1 eV of the edge.", "Coordinates of k are in the reciprocal axes of the conventional cell.", "The remaining notes are on the crystal's structure and ground state.", "The gap in r²SCAN is typically 20 to 30% too narrow, by our tests."], "structure": {"cell": {"a": 5.074, "b": 8.725, "c": 5.719, "beta": 107.57}, "sites": [["Na", "4g", 0, 0.1696, 0], ["Ga", "4h", 0, 0.3344, 0.5], ["Ge", "2c", 0, 0, 0.5], ["O", "4i", 0.254, 0, 0.3145], ["O", "8j", 0.222, 0.1626, 0.6887]], "relaxed_in": "r²SCAN", "starting_structure": "a calculated one from the Alexandria database"}, "values": {"electron_mass_mₑ": 0.36, "electron_masses_by_direction_mₑ": {"along b": 0.32, "along a": 0.32, "normal to the ab plane": 0.47}, "electron_density_of_states_mass_mₑ": 0.36, "effective_density_of_conduction_states_at_300_K_per_cm3": 5.4e+18, "conduction_bottom_at": "Γ", "distance_to_the_next_conduction_band_eV": 3.73, "hole_mass_mₑ": 3.0, "hole_masses_by_direction_mₑ": {"along b": 1.6, "at 2° from [101]": 3.6, "at 9° from [10−1]": 11}, "hole_density_of_states_mass_mₑ": 4.0, "effective_density_of_valence_states_at_300_K_per_cm3": 2e+20, "valence_top_at": "zone-boundary point k = (0, 1, 0)", "distance_to_the_next_valence_band_eV": 0.17}, "ground_state": {"method": "r²SCAN", "program": "dft", "energy_above_hull_meV_per_atom": 12, "magnetic_order": "none"}, "run_times": {"this_property": ["r²SCAN single point with band energies (11 atoms, 84 k-points, bands at 129 k-points): 26 s on 4 vCPUs (Intel Xeon).", "r²SCAN single point with band energies, 4 runs (11 atoms, 84 k-points): from 7 s (bands at 320 k-points) to 18 s (bands at 253 k-points) on 16 vCPUs (Intel Xeon), summing to 47 s.", "BoltzTraP2, band interpolation and Boltzmann transport (11 atoms, 4 bands, 639 irreducible k-points): 11 s on 4 vCPUs (Intel Xeon).", "Together these used 15 vCPU-minutes."]}}